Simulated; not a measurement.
{"formula": "CsSbH2Cl8", "space_group": "P-1", "property": "point defect", "of": {"defect": "Cl vacancy", "site": ["Cl", "2i", 0.4527, 0.2182, 0.1073]}, "method": {"name": "HSE06 supercell at one k-point, with the atoms held where r²SCAN+rVV10 left them after a search in PBEsol, and corrected for its size", "program": "VASP 6.6.1, with our DFT code for the band gap and the permittivities, and pydefect 0.10.1 for the correction", "known_error": "Seven anion vacancies' levels were 0.5 eV from measured ones on average."}, "notes": ["Charges from +1 to −3 were calculated, in a supercell of 48 atoms whose images lie 10.8 Å apart. There, at one mean-value k-point, away from Γ, VASP relaxed 14 defect structures with PBEsol, and then, with r²SCAN+rVV10, the best at each charge that the defect held. A relaxation stops, often at its first step in the second functional, once it is predicted to gain under 4 meV more in the first or 8 meV in the second, and that gain is counted. One that runs out of steps may have up to 50 meV left. The size correction (after Kumagai and Oba) uses a static permittivity of 4.1 to 5.5 by axis. Of three sites it is on the one that is lowest at a charge of +1, by 0.15 and 0.18 eV in PBEsol. Its other charges were started only there, and on another site its levels may differ. Of the four sites that Cl has, only three were calculated.", "VASP then ran HSE06 on four of the defect's structures and on the perfect cell, with the atoms held. Those are the states that were stable in r²SCAN or might become so, and the hybrid hasn't tested any other charge. The valence-band top is the perfect cell's highest level, moved by r²SCAN's step from its k-point to the true top, and the gap of 3.4 eV is HSE06's by our DFT code. These values leave out spin–orbit coupling, which hardly changes the ground state's gap.", "Only the nearest neighbours are listed, so longer bonds may be left out.", "The remaining notes are on the crystal's structure and ground state.", "The gap of a halide in r²SCAN+rVV10 is typically 25 to 35% too narrow, by our tests."], "caution": "Some of these results are doubtful; see the notes after them.", "structure": {"cell": {"a": 6.291, "b": 6.366, "c": 8.009, "alpha": 75.46, "beta": 82.4, "gamma": 81.78}, "sites": [["Cs", "1a", 0, 0, 0], ["Sb", "1g", 0, 0.5, 0.5], ["H", "2i", 0.3918, 0.1917, 0.2722], ["Cl", "2i", 0.1089, 0.5453, 0.7629], ["Cl", "2i", 0.2154, 0.1492, 0.5417], ["Cl", "2i", 0.3016, 0.6706, 0.3413], ["Cl", "2i", 0.4527, 0.2182, 0.1073]], "relaxed_in": "r²SCAN+rVV10", "starting_structure": "a calculated one from the Alexandria database"}, "values": {"host_band_gap_eV": 3.4, "stable_charges": [1, 0, -1], "transition_levels": [{"charges": "+1/0", "above_valence_band_eV": 2.24, "below_conduction_band_eV": 1.15}, {"charges": "0/-1", "above_valence_band_eV": 2.54, "below_conduction_band_eV": 0.85}]}, "ground_state": {"method": "r²SCAN+rVV10", "program": "our DFT code", "energy_above_hull_meV_per_atom": 10, "magnetic_order": "none"}, "notes_on_the_results": {"notes": ["As the Fermi level rises through the gap, the defect's charge goes from +1 to 0, then −1. (+1/0) lies 2.24 eV above the valence-band top and 1.15 eV below the conduction-band bottom. (0/−1) lies 2.54 eV above the valence-band top and 0.85 eV below the conduction-band bottom.", "Counting from the valence-band top, the study from r²SCAN+rVV10's energies, in the same gap, has (+1/0) at 1.45 eV; (0/−1) unsettled at 3.15 eV. That study's energy at a charge of 0 isn't plain r²SCAN's, whose self-interaction tends to spread a carrier. The trapped electron's energy is taken from its orbital, as calculated in the same structure without that carrier. Not all of that study's levels are settled.", "At a charge of +1, one H atom nearby moves 2.0 Å away from the site, and then has 1 Cl at 1.35 Å. At a charge of 0, with one unpaired electron and 92% of the atoms' spin on one Sb and four Cl, one H atom nearby moves 2.1 Å away from the site, and then has 1 Cl at 1.31 Å. At a charge of −1, one Cl atom nearby moves 2.6 Å, to lie between two empty sites, and then has 1 H at 1.37 Å.", "With self-interaction taken out, the study in r²SCAN traps an electron 1.94 eV from the conduction-band bottom, at a charge of 0. Methods can differ by half an eV or more on such a carrier, even on one structure.", "In the study in r²SCAN, the last electron at a charge of −1 is bound hardly more deeply, if at all, than one that traps itself in the perfect crystal, which gains 0.70 eV with its self-interaction avoided. So it may belong or pass to the host, and that charge may not be stable. HSE06 often makes so wide a gap too narrow, by a few tenths of an eV or, in the widest, by over 2 eV, so levels may lie further from one edge or both than is given, and one just inside the true gap may be missed."]}, "run_times": {"this_property": ["Our DFT code, r²SCAN single point (12 atoms, 45 k-points): 7 s on 4 vCPUs (AMD EPYC).", "Our DFT code, r²SCAN single point (12 atoms, 144 k-points): 7 s on 16 vCPUs (AMD EPYC).", "Our DFT code, r²SCAN single point with band energies, 2 runs (12 atoms, 45 k-points): 6 s (bands at 145 k-points) and 8 s (bands at 67 k-points) on 16 vCPUs.", "Our DFT code, r²SCAN single point with band energies, 2 runs (12 atoms): 24 s (45 k-points, bands at 30 k-points) and 31 s (75 k-points, bands at 4 k-points) on 4 vCPUs (Intel Xeon).", "Our DFT code, HSE06 single point with band energies (12 atoms, 45 k-points, bands at 6 k-points): 2.8 min on 16 vCPUs (Intel Xeon).", "Our DFT code, r²SCAN DFPT Γ-point phonons, permittivity and Born charges with their ground state (12 atoms, 60 k-points, further k-points of its own for the field's response): 40 s on 16 vCPUs (AMD EPYC).", "pydefect, finite-size charge corrections, 22 runs: 2 to 4 s each on 4 vCPUs (AMD EPYC), summing to 62 s.", "Its runs, timed or not, include those on the perfect crystal, and the semilocal search for the defect's structures."]}}